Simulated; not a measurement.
{"formula": "TlBiS2", "space_group": "R-3m", "property": "point defect", "of": {"defect": "S on Tl's site"}, "method": {"name": "HSE06 supercell at one k-point, with the atoms held where r²SCAN+rVV10 left them after a search in PBEsol, and corrected for its size", "program": "VASP 6.6.1, with our DFT code for the band gap and the permittivities, and pydefect 0.10.1 for the correction"}, "notes": ["Charges from +3 to +1 were calculated, in a supercell of 48 atoms whose images lie 11.3 Å apart. There, at one mean-value k-point, away from Γ, VASP relaxed twelve defect structures with PBEsol, and then, with r²SCAN+rVV10, the best at each charge that the defect held. A relaxation stops, often at its first step in the second functional, once it is predicted to gain under 4 meV more in the first or 8 meV in the second, and that gain is counted. One that runs out of steps may have up to 50 meV left. The size correction (after Kumagai and Oba) uses a static permittivity of 63 to 101 by axis.", "Only the nearest neighbours are listed, so longer bonds may be left out.", "A shallow level's depth isn't the hybrid's own, since the model takes its mass and permittivity from the study in r²SCAN.", "The remaining notes are on the crystal's structure and ground state.", "The ground state's two gaps alone don't show whether spin–orbit coupling has inverted the bands.", "Without spin–orbit coupling, the gap in r²SCAN+rVV10 of a compound of Pb, Bi or Po can be far wider than the real one, as it is in PbTe and Bi₂Te₃.", "With spin–orbit coupling a gap in r²SCAN+rVV10 is usually too narrow, unless the bands are inverted, so it needn't be nearer the real one than the gap without."], "caution": "Some of these results are doubtful; see the notes after them.", "values": {"host_band_gap_eV": 0.83, "stable_charges": [1, 0], "further_charges_may_be_stable": true, "transition_levels": [{"charges": "+1/0", "above_valence_band_eV": 0.83, "below_conduction_band_eV": 0.0, "kind": "shallow donor"}]}, "structure": {"cell": {"a": 4.095, "c": 22.098}, "sites": [["Tl", "3a", 0, 0, 0], ["Bi", "3b", 0, 0, 0.5], ["S", "6c", 0, 0, 0.2376]], "relaxed_in": "r²SCAN+rVV10", "starting_structure": "a measured one from the Crystallography Open Database"}, "ground_state": {"method": "r²SCAN+rVV10", "program": "our DFT code", "energy_above_hull_meV_per_atom": 0, "magnetic_order": "none"}, "notes_on_the_results": {"notes": ["VASP then ran HSE06 on two of the defect's structures and on the perfect cell, with the atoms held. Those are the states that were stable in r²SCAN or might become so, and the hybrid hasn't tested any other charge. The valence-band top is the perfect cell's highest level, moved by r²SCAN's step from its k-point to the true top, and the gap of 0.8 eV is HSE06's by our DFT code. These values leave out spin–orbit coupling, which narrows the ground state's gap by 0.52 eV.", "As the Fermi level rises through the gap, the defect's charge goes from +1 to 0. (+1/0) is shallow: no supercell had that charge, and a hydrogen-like model with a calculated band mass of 0.2 free-electron masses binds it by under 0.01 eV. No negative state was found to be stable in the gap.", "Counting from the valence-band top, the study from r²SCAN+rVV10's energies, in the same gap, has (+1/0) shallow, under 0.01 eV from the conduction-band bottom by a hydrogen-like model.", "At a charge of +1, it has 2 S at 2.08 Å, where Tl had 6 S at 3.17 Å (of which 4 S are now 3.47 to 4.13 Å away), and lies 1.1 Å off the site.", "No run was made at a charge of 0, so a deeper state there isn't ruled out. No run was made at a negative charge, since the search stops where PBEsol shows no level of the defect's own for more electrons, so such a state isn't ruled out."], "on_the_method": {"known_error": "This sort of defect wasn't checked systematically, but donors' levels deeper than 0.1 eV were 0.3 eV from measured ones on average, and anion vacancies' 0.5 eV."}}, "run_times": {"this_property": ["Our DFT code, r²SCAN single point, 2 runs (4 atoms): 3 s (100 k-points) and 3 s (392 k-points) on 4 vCPUs (AMD EPYC).", "Our DFT code, r²SCAN single point with band energies, 2 runs (4 atoms, 256 k-points): 3 s (bands at 14 k-points) and 5 s (bands at 150 k-points) on 4 vCPUs (AMD EPYC).", "Our DFT code, HSE06 single point with band energies (4 atoms, 196 k-points, bands at 1 k-point): 44 s on 16 vCPUs (Intel Xeon).", "Our DFT code, r²SCAN single point with band energies (4 atoms, 196 k-points, bands at 4 k-points): 7 s on 4 vCPUs (Intel Xeon).", "Our DFT code, r²SCAN DFPT Γ-point phonons, permittivity and Born charges with their ground state (4 atoms, 392 k-points, further k-points of its own for the field's response): 30 s on 16 vCPUs (Intel Xeon).", "Our DFT code, r²SCAN DFPT Γ-point phonons with their ground state (4 atoms, 1,728 k-points): 38 s on 16 vCPUs (Intel Xeon).", "pydefect, finite-size charge corrections, 17 runs: 2 to 3 s each on 4 vCPUs, summing to 44 s.", "Its runs, timed or not, include those on the perfect crystal, and the semilocal search for the defect's structures."]}}